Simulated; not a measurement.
{"material": "AuAl₂ on BP(110)", "family": "semiconductors under one contact", "design": {"semiconductor": "BP", "face": "(110)", "contact": "AuAl2"}, "name": "AuAl₂ on BP(110)", "semiconductor": "BP", "semiconductor_face": "(110)", "contact": "AuAl2", "contact_structure": "fluorite type", "contact_space_group": "Fm-3m", "spin": "none, so any magnetic order is left out", "terminating_element": null, "segregated_element": null, "method": "Periodic cells of alternating semiconductor and contact, each with two interfaces and its own orientation of the contact, which takes the strain. The learned potential PET-MAD chose each cell's endings and arrangement. Our DFT code then relaxed all but the semiconductor's middle in r²SCAN (PAW, 480 eV). A barrier joins r²SCAN's Fermi level to the bulk's HSE06 band edges through the electrostatic potential in that middle, with spin–orbit coupling in the valence edge. It and the interface energy are means of the cell's two interfaces. The interface energy is against the bulk semiconductor and the strained contact, whose strain energy is the learned potential's, at the chemical potentials given, which are in the middle of any range that is left free, and against the pure element for any added atoms. That with no reservoir has each cell at the potentials that favour it least, of those that the two crystals allow. A relaxation has settled once its forces are under 0.12 eV/Å and the next step promises under 0.03 eV, or once they are under 0.35 eV/Å and two steps have gained under 0.03 eV.", "check_against_measurements": {"summary": "The calculated electron barriers were compared with 84 published values, for cleanly laid metals and a few silicides on 16 semiconductors, and their difference between two semiconductors under one contact was 0.42 eV off (root mean square), or 0.38 eV without two partly finished cases. Diamond, SiC, GaN and ZnO were then set aside, as their barriers had been 0.6 to 1.2 eV off in separate checks of changing the contact, and on the other eleven it was 0.30 eV off, against 0.58 eV for predicting none, with barriers that were 0.16 eV too low on average, and nearly 0.4 eV on ZnS, ZnTe and CdTe. The difference between two contacts on one III–V crystal was worse than predicting none, and so was that between two nitrides or other such compounds on Si or Ge. On Ge, counting a later comparison, six of the seven contacts that were calculated under 0.35 eV measure 0.49 to 0.60. The ordered alloys, InAs, GaSb, AlSb, AlP, BP, BAs, BeTe, CdSe, the polar faces of CdS, compound contacts on any of these but Si and Ge, hole barriers, interface energies and the effect of changing the face are unchecked.", "properties": {"electron barrier": {"bar": "missed, with an error in a change of 0.42 eV, against a bar of 0.40 and 1.50 for predicting no change, once two partly finished cases are counted", "least_change_taken_as_resolved": "0.45 eV"}}, "failed": {"a barrier's change between two contacts on one III–V crystal": "an error in a change of 0.22 eV, against a bar of 0.40 and 0.17 for predicting no change", "a barrier's change between two nitrides or other such compounds on Si or Ge": "an error in a change of 0.36 eV, against a bar of 0.40 and 0.26 for predicting no change"}}, "notes": ["every interface is clean and at 0 K; the search lets the outer 3 to 4 Å of each crystal mix, which for a reactive metal can take up most or all of the contact, as that may be only 11 Å thick", "the search is short and can miss the lowest arrangement, and the barriers have no image lowering or band bending", "the k-mesh is shifted to leave out the zone's centre, so states at a band's very edge aren't sampled; a negative barrier means that the Fermi level lies in the band, and its size is rough", "VASP supplied the band edges' small steps from the k-mesh to the true extrema, and the spin–orbit shift"], "caution": "Some of these results are doubtful; see the notes after them.", "electron_barrier_eV": 1.42, "hole_barrier_eV": 0.52, "hse06_band_gap_eV": 1.95, "interface_energy_J_per_m2": 1.66, "interface_energy_with_no_reservoir_J_per_m2": 1.99, "values_are": "means over the cells", "cells_without_a_result": 0, "barrier_standard_error_eV": 0.1, "barrier_standard_error_is": "from the 0.14 eV by which such a contact's cells usually scatter", "chemical_potentials_against_the_elements_eV": {"B": -0.48, "P": -0.48, "Au": -0.73, "Al": -0.36}, "cells": [{"contact_face": "(100)", "contact_strains_percent": [6.6, 0.5], "area_angstrom2": 58.1, "formula": "Al30Au12B49P52", "electron_barrier_eV": 1.42, "hole_barrier_eV": 0.53, "interface_energy_J_per_m2": 1.66, "k_mesh": [4, 4, 1], "largest_force_eV_per_angstrom": 0.081, "relaxation_settled": true, "thickest_mixed_layer_angstrom": 0.0, "contact_atoms": 42, "contact_atoms_over_3.6_angstrom_from_the_semiconductors": 26, "structure_from_the_learned_potential": {"lattice_angstrom": [[-6.409, 0.0, 0.0], [-3.205, -9.064, 0.0], [3.563, 3.223, 34.23]], "species": ["Al", "Al", "Al", "Al", "Al", "Al", "Au", "Au", "Au", "Al", "Al", "Al", "Al", "Al", "Al", "P", "P", "B", "P", "B", "B", "P", "P", "P", "B", "B", "P", "P", "B", "B", "B", "P", "B", "P", "B", "P", "B", "P", "B", "P", "B", "P", "B", "P", "B", "P", "B", "P", "B", "P", "B", "P", "B", "P", "B", "P", "B", "P", "B", "P", "B", "P", "B", "P", "B", "P", "B", "P", "B", "P", "B", "P", "B", "P", "B", "P", "B", "P", "B", "P", "B", "P", "B", "P", "B", "P", "B", "P", "B", "P", "B", "P", "B", "P", "P", "P", "B", "B", "B", "P", "P", "B", "B", "B", "P", "P", "P", "B", "B", "P", "P", "P", "B", "B", "P", "P", "Al", "Al", "Al", "Al", "Al", "Al", "Au", "Au", "Au", "Al", "Al", "Al", "Al", "Al", "Al", "Au", "Au", "Au", "Al", "Al", "Al", "Al", "Al", "Al", "Au", "Au", "Au"], "cartesian_positions_angstrom": [[-3.527, -5.097, -13.535], [-6.729, -8.085, -13.491], [-3.556, -2.033, -13.47], [-3.667, -8.098, -13.504], [-6.89, -5.073, -13.452], [-6.818, -2.042, -13.398], [-5.22, -0.417, -12.19], [-5.207, -6.67, -12.02], [-1.977, -3.414, -11.838], [-4.439, -2.46, -10.889], [-3.688, -4.941, -10.867], [-6.303, -4.466, -10.834], [-6.998, -8.103, -10.496], [-3.37, -8.027, -10.321], [-1.641, -2.394, -9.456], [-3.29, -0.842, -8.915], [-6.344, -0.931, -8.901], [-8.007, -6.864, -8.835], [-6.379, -5.748, -8.83], [-4.788, -2.045, -8.801], [-4.754, -6.879, -8.761], [-3.192, -5.737, -8.749], [-4.802, -3.351, -7.3], [-1.596, -3.439, -7.278], [-6.39, -4.546, -7.239], [-3.21, -4.518, -7.208], [-8.012, -7.922, -7.184], [-4.8, -7.94, -7.171], [-3.214, -9.062, -7.171], [-6.398, -9.032, -7.163], [-8.013, -6.768, -5.602], [-6.406, -1.149, -5.608], [-4.806, -6.784, -5.586], [-3.201, -1.148, -5.616], [-4.805, -2.278, -5.623], [-6.396, -5.646, -5.612], [-1.597, -2.282, -5.642], [-3.216, -5.646, -5.603], [-6.409, -4.532, -4.006], [-8.012, -7.931, -4.006], [-3.205, -4.532, -4.006], [-4.807, -7.931, -4.006], [-3.205, 0.0, -4.006], [-4.807, -3.399, -4.006], [0.0, 0.0, -4.006], [-1.602, -3.399, -4.006], [-4.807, -2.266, -2.403], [-6.409, -5.665, -2.403], [-1.602, -2.266, -2.403], [-3.205, -5.665, -2.403], [-4.807, -6.798, -2.403], [-3.205, -1.133, -2.403], [-8.012, -6.798, -2.403], [-6.409, -1.133, -2.403], [-3.205, 0.0, -0.801], [-4.807, -3.399, -0.801], [0.0, 0.0, -0.801], [-1.602, -3.399, -0.801], [-3.205, -4.532, -0.801], [-4.807, -7.931, -0.801], [-6.409, -4.532, -0.801], [-8.012, -7.931, -0.801], [-4.807, -6.798, 0.801], [-3.205, -1.133, 0.801], [-8.012, -6.798, 0.801], [-6.409, -1.133, 0.801], [-1.602, -2.266, 0.801], [-3.205, -5.665, 0.801], [-4.807, -2.266, 0.801], [-6.409, -5.665, 0.801], [-3.205, -4.532, 2.403], [-4.807, -7.931, 2.403], [-6.409, -4.532, 2.403], [-8.012, -7.931, 2.403], [0.0, 0.0, 2.403], [-1.602, -3.399, 2.403], [-3.205, 0.0, 2.403], [-4.807, -3.399, 2.403], [-1.602, -2.266, 4.006], [-3.205, -5.665, 4.006], [-4.807, -2.266, 4.006], [-6.409, -5.665, 4.006], [-8.012, -6.798, 4.006], [-6.409, -1.133, 4.006], [-4.807, -6.798, 4.006], [-3.205, -1.133, 4.006], [-0.001, -0.014, 5.626], [-1.605, -3.39, 5.609], [-3.209, -0.014, 5.626], [-4.809, -3.386, 5.628], [-6.41, -4.522, 5.598], [-8.014, -7.943, 5.606], [-3.209, -4.522, 5.598], [-4.809, -7.946, 5.61], [-6.411, -5.673, 7.175], [-3.212, -5.673, 7.175], [-8.016, -6.792, 7.185], [-4.812, -6.796, 7.19], [-1.607, -2.268, 7.225], [-6.416, -1.138, 7.258], [-3.207, -1.138, 7.258], [-4.812, -2.263, 7.266], [-6.41, -4.557, 8.753], [-3.217, -4.557, 8.754], [-1.609, -3.447, 8.792], [-8.018, -7.904, 8.804], [-4.813, -7.894, 8.818], [-6.415, -9.029, 8.839], [-3.213, -9.029, 8.839], [-4.814, -3.434, 8.872], [-6.421, -5.661, 10.381], [-3.206, -5.661, 10.384], [-8.017, -6.801, 10.39], [-4.815, -6.79, 10.445], [-3.229, -0.708, 10.678], [-6.402, -0.704, 10.68], [-1.611, -2.395, 10.91], [-4.818, -2.39, 11.103], [-6.332, -7.769, 11.978], [-3.334, -7.772, 11.986], [-6.72, -4.319, 12.312], [-2.927, -4.31, 12.314], [-4.827, -3.264, 13.524], [-8.039, -6.281, 13.591], [-1.632, -0.157, 13.696], [-6.448, -1.818, 14.906], [-3.216, -1.819, 14.914], [-6.551, -7.844, 14.976], [-3.12, -7.845, 14.973], [-3.316, -4.825, 15.008], [-6.353, -4.826, 15.006], [-4.831, -0.354, 16.436], [-4.837, -6.45, 16.388], [-1.626, -3.373, 16.396], [-3.274, -7.943, 17.882], [-6.436, -4.898, 17.847], [-3.216, -1.868, 17.846], [-3.236, -4.895, 17.842], [-6.448, -1.872, 17.83], [-6.406, -7.938, 17.907], [-1.633, -0.388, 19.382], [-8.054, -6.414, 19.263], [-4.823, -3.392, 19.302]]}, "structure_relaxed_in_r2scan": {"lattice_angstrom": [[-6.409, 0.0, 0.0], [-3.205, -9.064, 0.0], [3.523, 3.22, 34.222]], "species": ["Al", "Al", "Al", "Al", "Al", "Al", "Au", "Au", "Au", "Al", "Al", "Al", "Al", "Al", "Al", "P", "P", "B", "P", "B", "B", "P", "P", "P", "B", "B", "P", "P", "B", "B", "B", "P", "B", "P", "B", "P", "B", "P", "B", "P", "B", "P", "B", "P", "B", "P", "B", "P", "B", "P", "B", "P", "B", "P", "B", "P", "B", "P", "B", "P", "B", "P", "B", "P", "B", "P", "B", "P", "B", "P", "B", "P", "B", "P", "B", "P", "B", "P", "B", "P", "B", "P", "B", "P", "B", "P", "B", "P", "B", "P", "B", "P", "B", "P", "P", "P", "B", "B", "B", "P", "P", "B", "B", "B", "P", "P", "P", "B", "B", "P", "P", "P", "B", "B", "P", "P", "Al", "Al", "Al", "Al", "Al", "Al", "Au", "Au", "Au", "Al", "Al", "Al", "Al", "Al", "Al", "Au", "Au", "Au", "Al", "Al", "Al", "Al", "Al", "Al", "Au", "Au", "Au"], "cartesian_positions_angstrom": [[-3.486, -5.068, -13.529], [-6.732, -8.027, -13.473], [-3.515, -2.015, -13.48], [-3.571, -8.069, -13.479], [-6.815, -5.046, -13.459], [-6.752, -2.03, -13.412], [-5.156, -0.422, -12.191], [-5.141, -6.658, -12.024], [-1.926, -3.423, -11.888], [-4.397, -2.432, -10.888], [-3.615, -4.922, -10.856], [-6.28, -4.473, -10.815], [-6.956, -8.099, -10.458], [-3.364, -8.04, -10.36], [-1.645, -2.395, -9.454], [-3.299, -0.868, -8.917], [-6.383, -0.922, -8.902], [-8.023, -6.868, -8.855], [-6.402, -5.731, -8.814], [-4.832, -2.038, -8.796], [-4.796, -6.879, -8.761], [-3.215, -5.742, -8.751], [-4.814, -3.347, -7.288], [-1.604, -3.441, -7.276], [-6.395, -4.547, -7.228], [-3.224, -4.527, -7.212], [-8.022, -7.924, -7.196], [-4.82, -7.951, -7.168], [-3.225, -9.053, -7.168], [-6.416, -9.043, -7.156], [-8.016, -6.775, -5.608], [-6.413, -1.147, -5.611], [-4.813, -6.787, -5.585], [-3.209, -1.15, -5.613], [-4.813, -2.276, -5.621], [-6.402, -5.651, -5.608], [-1.604, -2.282, -5.644], [-3.221, -5.651, -5.604], [-6.409, -4.532, -4.006], [-8.012, -7.931, -4.006], [-3.205, -4.532, -4.006], [-4.807, -7.931, -4.006], [-3.205, 0.0, -4.006], [-4.807, -3.399, -4.006], [0.0, 0.0, -4.006], [-1.602, -3.399, -4.006], [-4.807, -2.266, -2.403], [-6.409, -5.665, -2.403], [-1.602, -2.266, -2.403], [-3.205, -5.665, -2.403], [-4.807, -6.798, -2.403], [-3.205, -1.133, -2.403], [-8.012, -6.798, -2.403], [-6.409, -1.133, -2.403], [-3.205, 0.0, -0.801], [-4.807, -3.399, -0.801], [0.0, 0.0, -0.801], [-1.602, -3.399, -0.801], [-3.205, -4.532, -0.801], [-4.807, -7.931, -0.801], [-6.409, -4.532, -0.801], [-8.012, -7.931, -0.801], [-4.807, -6.798, 0.801], [-3.205, -1.133, 0.801], [-8.012, -6.798, 0.801], [-6.409, -1.133, 0.801], [-1.602, -2.266, 0.801], [-3.205, -5.665, 0.801], [-4.807, -2.266, 0.801], [-6.409, -5.665, 0.801], [-3.205, -4.532, 2.403], [-4.807, -7.931, 2.403], [-6.409, -4.532, 2.403], [-8.012, -7.931, 2.403], [0.0, 0.0, 2.403], [-1.602, -3.399, 2.403], [-3.205, 0.0, 2.403], [-4.807, -3.399, 2.403], [-1.602, -2.266, 4.006], [-3.205, -5.665, 4.006], [-4.807, -2.266, 4.006], [-6.409, -5.665, 4.006], [-8.012, -6.798, 4.006], [-6.409, -1.133, 4.006], [-4.807, -6.798, 4.006], [-3.205, -1.133, 4.006], [-0.002, -0.012, 5.626], [-1.604, -3.39, 5.611], [-3.208, -0.013, 5.626], [-4.809, -3.386, 5.626], [-6.411, -4.524, 5.598], [-8.014, -7.941, 5.612], [-3.208, -4.523, 5.597], [-4.81, -7.942, 5.611], [-6.409, -5.669, 7.177], [-3.213, -5.668, 7.176], [-8.017, -6.788, 7.197], [-4.81, -6.796, 7.196], [-1.606, -2.267, 7.229], [-6.416, -1.135, 7.258], [-3.207, -1.136, 7.256], [-4.812, -2.262, 7.263], [-6.408, -4.553, 8.756], [-3.219, -4.551, 8.754], [-1.609, -3.436, 8.803], [-8.019, -7.919, 8.808], [-4.813, -7.894, 8.819], [-6.41, -9.032, 8.836], [-3.216, -9.035, 8.842], [-4.814, -3.418, 8.873], [-6.421, -5.649, 10.37], [-3.216, -5.646, 10.365], [-8.024, -6.782, 10.39], [-4.816, -6.792, 10.466], [-3.234, -0.713, 10.666], [-6.392, -0.72, 10.677], [-1.612, -2.317, 10.913], [-4.808, -2.328, 11.1], [-6.274, -7.822, 11.993], [-3.355, -7.822, 11.987], [-6.716, -4.336, 12.303], [-2.934, -4.325, 12.304], [-4.828, -3.316, 13.539], [-8.027, -6.372, 13.5], [-1.617, -0.257, 13.693], [-6.386, -1.841, 14.934], [-3.255, -1.854, 14.93], [-6.49, -7.858, 14.933], [-3.156, -7.857, 14.937], [-3.248, -4.868, 14.98], [-6.398, -4.854, 14.986], [-4.822, -0.311, 16.428], [-4.829, -6.427, 16.366], [-1.623, -3.357, 16.396], [-3.248, -7.913, 17.865], [-6.388, -4.869, 17.843], [-3.224, -1.854, 17.84], [-3.267, -4.861, 17.826], [-6.429, -1.859, 17.813], [-6.421, -7.894, 17.89], [-1.625, -0.364, 19.319], [-8.048, -6.346, 19.281], [-4.816, -3.354, 19.3]]}}, {"contact_face": "(110)", "contact_strains_percent": [6.6, 6.6], "area_angstrom2": 58.1, "formula": "Al29Au16B48P48", "electron_barrier_eV": 1.43, "hole_barrier_eV": 0.52, "interface_energy_J_per_m2": 1.66, "rough_electron_barriers_at_the_semiconductors_upper_and_lower_faces_from_the_field_in_its_middle_eV": [1.48, 1.37], "k_mesh": [4, 4, 1], "largest_force_eV_per_angstrom": 0.044, "relaxation_settled": true, "thickest_mixed_layer_angstrom": 0.0, "contact_atoms": 45, "contact_atoms_over_3.6_angstrom_from_the_semiconductors": 30, "structure_from_the_learned_potential": {"lattice_angstrom": [[6.409, 4.532, 0.0], [-6.409, 4.532, 0.0], [1.555, -2.22, 33.91]], "species": ["Al", "Al", "Al", "Al", "Au", "Au", "Au", "Au", "Al", "Al", "Al", "Al", "Au", "Au", "B", "B", "P", "P", "P", "P", "B", "B", "P", "P", "P", "P", "B", "B", "B", "B", "B", "P", "B", "P", "B", "P", "B", "P", "B", "P", "B", "P", "B", "P", "B", "P", "B", "P", "B", "P", "B", "P", "B", "P", "B", "P", "B", "P", "B", "P", "B", "P", "B", "P", "B", "P", "B", "P", "B", "P", "B", "P", "B", "P", "B", "P", "B", "P", "B", "P", "B", "P", "B", "P", "B", "P", "B", "P", "B", "P", "B", "P", "B", "P", "B", "B", "B", "P", "P", "B", "P", "P", "B", "P", "P", "B", "B", "P", "P", "B", "Al", "Al", "Al", "Al", "Al", "Au", "Au", "Au", "Au", "Al", "Al", "Al", "Al", "Al", "Al", "Al", "Al", "Au", "Au", "Al", "Al", "Al", "Al", "Au", "Au", "Al", "Al", "Al", "Al", "Au", "Au"], "cartesian_positions_angstrom": [[0.061, 1.966, -13.106], [0.059, 6.498, -13.105], [3.149, 6.501, -13.102], [-3.26, 6.5, -13.105], [-4.806, 4.138, -13.043], [1.604, 4.138, -13.043], [-1.597, 1.868, -11.111], [-1.598, 6.4, -11.111], [-2.995, 4.222, -10.993], [3.414, 4.223, -10.993], [-0.208, 4.222, -10.991], [-0.208, 8.754, -10.991], [1.604, 6.063, -10.909], [1.605, 1.531, -10.908], [1.604, 6.822, -8.805], [1.606, 2.29, -8.805], [-3.204, 3.391, -8.777], [0.007, 3.392, -8.776], [3.206, 3.392, -8.777], [0.005, 7.924, -8.776], [-1.598, 2.311, -8.753], [-1.599, 6.841, -8.754], [4.811, 5.648, -7.242], [-1.598, 5.647, -7.242], [1.606, 5.664, -7.24], [1.607, 1.132, -7.24], [-3.205, 4.546, -7.197], [3.204, 4.548, -7.196], [0.009, 4.547, -7.196], [0.009, 0.016, -7.196], [1.604, 6.798, -5.615], [0.004, 3.401, -5.61], [-1.6, 6.797, -5.618], [-3.204, 3.401, -5.611], [-1.6, 2.266, -5.618], [3.206, 3.402, -5.611], [1.605, 2.266, -5.615], [0.002, 7.934, -5.611], [-3.205, 4.532, -4.006], [1.602, 5.665, -4.006], [0.0, 0.0, -4.006], [-1.602, 5.665, -4.006], [0.0, 4.532, -4.006], [-1.602, 1.133, -4.006], [3.205, 4.532, -4.006], [1.602, 1.133, -4.006], [-1.602, 6.798, -2.403], [-3.205, 3.399, -2.403], [1.602, 2.266, -2.403], [0.0, 7.931, -2.403], [1.602, 6.798, -2.403], [0.0, 3.399, -2.403], [-1.602, 2.266, -2.403], [3.205, 3.399, -2.403], [-6.409, 4.532, -0.801], [-1.602, 5.665, -0.801], [3.205, 4.532, -0.801], [1.602, 1.133, -0.801], [-3.205, 4.532, -0.801], [1.602, 5.665, -0.801], [0.0, 4.532, -0.801], [-1.602, 1.133, -0.801], [1.602, 2.266, 0.801], [0.0, 7.931, 0.801], [-1.602, 2.266, 0.801], [3.205, 3.399, 0.801], [-1.602, 6.798, 0.801], [-3.205, 3.399, 0.801], [1.602, 6.798, 0.801], [0.0, 3.399, 0.801], [3.205, 4.532, 2.403], [1.602, 1.133, 2.403], [0.0, 4.532, 2.403], [-1.602, 1.133, 2.403], [0.0, 0.0, 2.403], [-1.602, 5.665, 2.403], [-3.205, 4.532, 2.403], [1.602, 5.665, 2.403], [-1.602, 2.266, 4.006], [3.205, 3.399, 4.006], [1.602, 6.798, 4.006], [0.0, 3.399, 4.006], [1.602, 2.266, 4.006], [0.0, 7.931, 4.006], [-1.602, 6.798, 4.006], [-3.205, 3.399, 4.006], [0.003, 4.523, 5.623], [-1.604, 1.127, 5.6], [-3.206, 4.535, 5.603], [1.594, 5.67, 5.611], [3.197, 4.532, 5.612], [1.604, 1.133, 5.621], [-0.004, -0.002, 5.621], [-1.603, 5.668, 5.615], [-1.61, 2.261, 7.175], [1.591, 6.827, 7.195], [-1.623, 6.819, 7.205], [-3.202, 3.39, 7.2], [3.198, 3.405, 7.236], [1.625, 2.247, 7.243], [0.005, 3.361, 7.247], [-0.022, 7.939, 7.264], [-0.017, 4.58, 8.75], [-1.641, 5.636, 8.765], [1.597, 5.665, 8.771], [3.192, 4.567, 8.779], [-0.017, 0.078, 8.805], [-1.639, 1.18, 8.825], [-4.749, 5.588, 8.848], [-3.158, 4.426, 8.832], [-2.208, 3.019, 10.332], [3.209, 3.847, 10.787], [1.35, 6.51, 10.969], [-1.361, 6.306, 11.024], [1.077, 1.802, 11.038], [-0.146, 8.538, 11.061], [0.042, 4.078, 11.084], [3.18, 6.552, 12.73], [-3.27, 6.488, 12.79], [-4.754, 4.259, 12.881], [-1.777, 4.219, 12.928], [1.694, 4.283, 13.019], [4.667, 4.337, 13.004], [-1.55, 1.998, 14.863], [-1.55, 6.527, 14.863], [1.455, 1.983, 14.882], [1.465, 6.533, 14.869], [-0.02, 8.781, 14.903], [-0.063, 4.258, 14.895], [-4.701, 4.256, 16.869], [1.701, 4.256, 16.853], [-1.796, 4.259, 16.862], [4.62, 4.256, 16.852], [3.162, 6.518, 16.857], [-3.247, 6.519, 16.865], [-1.548, 1.992, 18.853], [-1.545, 6.528, 18.855], [1.455, 1.996, 18.855], [1.459, 6.523, 18.853], [-0.045, 8.78, 18.828], [-0.045, 4.248, 18.824]]}, "structure_relaxed_in_r2scan": {"lattice_angstrom": [[6.409, 4.532, 0.0], [-6.409, 4.532, 0.0], [1.567, -2.272, 33.837]], "species": ["Al", "Al", "Al", "Al", "Au", "Au", "Au", "Au", "Al", "Al", "Al", "Al", "Au", "Au", "B", "B", "P", "P", "P", "P", "B", "B", "P", "P", "P", "P", "B", "B", "B", "B", "B", "P", "B", "P", "B", "P", "B", "P", "B", "P", "B", "P", "B", "P", "B", "P", "B", "P", "B", "P", "B", "P", "B", "P", "B", "P", "B", "P", "B", "P", "B", "P", "B", "P", "B", "P", "B", "P", "B", "P", "B", "P", "B", "P", "B", "P", "B", "P", "B", "P", "B", "P", "B", "P", "B", "P", "B", "P", "B", "P", "B", "P", "B", "P", "B", "B", "B", "P", "P", "B", "P", "P", "B", "P", "P", "B", "B", "P", "P", "B", "Al", "Al", "Al", "Al", "Al", "Au", "Au", "Au", "Au", "Al", "Al", "Al", "Al", "Al", "Al", "Al", "Al", "Au", "Au", "Al", "Al", "Al", "Al", "Au", "Au", "Al", "Al", "Al", "Al", "Au", "Au"], "cartesian_positions_angstrom": [[0.135, 1.991, -13.05], [0.133, 6.528, -13.047], [3.078, 6.523, -13.049], [-3.328, 6.526, -13.046], [-4.8, 4.18, -13.046], [1.607, 4.178, -13.04], [-1.597, 1.909, -11.156], [-1.598, 6.442, -11.152], [-2.978, 4.235, -10.998], [3.432, 4.238, -10.993], [-0.222, 4.235, -10.997], [-0.219, 8.763, -10.997], [1.602, 5.971, -10.776], [1.604, 1.436, -10.775], [1.602, 6.833, -8.769], [1.604, 2.3, -8.77], [-3.211, 3.393, -8.783], [0.008, 3.394, -8.782], [3.2, 3.394, -8.779], [0.006, 7.928, -8.779], [-1.602, 2.331, -8.718], [-1.601, 6.861, -8.724], [4.808, 5.645, -7.229], [-1.601, 5.646, -7.231], [1.603, 5.667, -7.223], [1.603, 1.135, -7.223], [-3.208, 4.552, -7.191], [3.202, 4.553, -7.19], [0.005, 4.552, -7.191], [0.005, 0.021, -7.189], [1.603, 6.8, -5.607], [0.003, 3.4, -5.611], [-1.602, 6.806, -5.614], [-3.206, 3.399, -5.612], [-1.601, 2.275, -5.612], [3.203, 3.4, -5.611], [1.603, 2.268, -5.607], [0.003, 7.931, -5.61], [-3.205, 4.532, -4.006], [1.602, 5.665, -4.006], [0.0, 0.0, -4.006], [-1.602, 5.665, -4.006], [0.0, 4.532, -4.006], [-1.602, 1.133, -4.006], [3.205, 4.532, -4.006], [1.602, 1.133, -4.006], [-1.602, 6.798, -2.403], [-3.205, 3.399, -2.403], [1.602, 2.266, -2.403], [0.0, 7.931, -2.403], [1.602, 6.798, -2.403], [0.0, 3.399, -2.403], [-1.602, 2.266, -2.403], [3.205, 3.399, -2.403], [-6.409, 4.532, -0.801], [-1.602, 5.665, -0.801], [3.205, 4.532, -0.801], [1.602, 1.133, -0.801], [-3.205, 4.532, -0.801], [1.602, 5.665, -0.801], [0.0, 4.532, -0.801], [-1.602, 1.133, -0.801], [1.602, 2.266, 0.801], [0.0, 7.931, 0.801], [-1.602, 2.266, 0.801], [3.205, 3.399, 0.801], [-1.602, 6.798, 0.801], [-3.205, 3.399, 0.801], [1.602, 6.798, 0.801], [0.0, 3.399, 0.801], [3.205, 4.532, 2.403], [1.602, 1.133, 2.403], [0.0, 4.532, 2.403], [-1.602, 1.133, 2.403], [0.0, 0.0, 2.403], [-1.602, 5.665, 2.403], [-3.205, 4.532, 2.403], [1.602, 5.665, 2.403], [-1.602, 2.266, 4.006], [3.205, 3.399, 4.006], [1.602, 6.798, 4.006], [0.0, 3.399, 4.006], [1.602, 2.266, 4.006], [0.0, 7.931, 4.006], [-1.602, 6.798, 4.006], [-3.205, 3.399, 4.006], [0.003, 4.53, 5.621], [-1.605, 1.127, 5.597], [-3.206, 4.538, 5.599], [1.594, 5.671, 5.61], [3.197, 4.534, 5.607], [1.603, 1.132, 5.62], [-0.004, 0.006, 5.618], [-1.602, 5.668, 5.612], [-1.608, 2.271, 7.163], [1.59, 6.836, 7.192], [-1.619, 6.824, 7.2], [-3.203, 3.4, 7.193], [3.198, 3.405, 7.218], [1.622, 2.254, 7.234], [0.006, 3.365, 7.239], [-0.023, 7.943, 7.257], [-0.016, 4.589, 8.744], [-1.64, 5.644, 8.761], [1.6, 5.67, 8.765], [3.194, 4.577, 8.754], [-0.022, 0.101, 8.792], [-1.648, 1.19, 8.809], [-4.745, 5.596, 8.845], [-3.161, 4.442, 8.824], [-2.223, 3.034, 10.29], [3.2, 3.842, 10.733], [1.36, 6.525, 10.968], [-1.361, 6.348, 11.013], [1.159, 1.829, 11.042], [-0.123, 8.597, 11.085], [0.058, 4.095, 11.08], [3.192, 6.544, 12.749], [-3.239, 6.463, 12.831], [-4.715, 4.26, 12.884], [-1.76, 4.225, 12.917], [1.713, 4.263, 13.014], [4.632, 4.301, 13.014], [-1.546, 1.995, 14.849], [-1.545, 6.503, 14.867], [1.484, 1.964, 14.885], [1.488, 6.522, 14.858], [-0.015, 8.77, 14.901], [-0.039, 4.249, 14.899], [-4.683, 4.25, 16.866], [1.725, 4.249, 16.862], [-1.777, 4.247, 16.868], [4.625, 4.246, 16.857], [3.175, 6.526, 16.832], [-3.233, 6.513, 16.853], [-1.53, 1.971, 18.828], [-1.528, 6.501, 18.836], [1.468, 1.967, 18.838], [1.468, 6.502, 18.831], [-0.032, 8.768, 18.818], [-0.026, 4.236, 18.826]]}}], "notes_on_the_results": {"notes": ["in cell 1 the two interfaces together are rich in the semiconductor's anions, as the search could choose among a face's endings and add atoms; a real contact with fewer to draw on could have another barrier", "the search could add or remove atoms at the chemical potentials given, as if from a reservoir, and the interface energy includes what that gained; had the two crystals been their only source, with pure elements left over, the same cells would give 1.99 J/m², or less if those elements reacted in turn"]}, "run_times": ["structure search with the learned potential PET-MAD, 2 runs (141 to 143 atoms): 895 to 1,039 s each on 16 vCPUs (AMD EPYC).", "r²SCAN relaxation in our DFT code, 2 runs (141 to 143 atoms): 89 to 136 s each on 16 vCPUs (AMD EPYC).", "r²SCAN single point in our DFT code (143 atoms): 294 s on 16 vCPUs (AMD EPYC).", "r²SCAN single point in our DFT code (141 atoms): 82 s on 16 vCPUs (AMD EPYC)."]}